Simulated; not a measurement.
{"formula": "Co2Al9", "space_group": "P2_1/c", "property": "relaxed structure and formation energy", "method": {"name": "r²SCAN", "program": "dft", "known_error": "On alloys and other crystals with few anions or none in our tests, it missed measured formation enthalpies by 0.05 eV per atom and volumes by 1.5% on average."}, "notes": ["A learned potential took the relaxation's first steps, and DFT finished it. No distortion of lower symmetry was looked for, except any that an order of spins or orbitals brings, so the crystal may be unstable against one.", "The hull is built from a list of measured and predicted phases of these elements, in the same method. Most of those were relaxed by a learned potential and then loosely by DFT, which in a few left the potential's cell as it was.", "In our tests the cohesive energies of 22 transition metals missed by 0.4 eV per atom on average, and a compound carries its elements' errors in proportion.", "The states at the Fermi level are averaged over about 0.1 eV.", "A label such as Al1 counts that element's sites, in the structure's order.", "The formation energy is relative to ferromagnetic fcc Co (lower in r²SCAN than its usual form) and fcc Al.", "Our list of phases has no other structure of this formula, so none was compared.", "r²SCAN puts the magnetic metals Cr, Fe and Co too low in energy beside many of their compounds, so one that has been made can seem unstable, most of all where that element is among its competing phases. In our tests, the formation energies of CoSb, Co₂P, Zr₂Co, HfCo₂, FeGe, FeSi and Cr₃Si lay about 0.1 to 0.2 eV per atom above measured ones, but those of Pt's alloys with Cr or Fe (CrPt₃, FePt, FePt₃ and Fe₃Pt) lay about as far below."], "values": {"formation_energy_eV_per_atom": -0.283, "energy_above_hull_meV_per_atom": 0, "cohesive_energy_eV_per_atom": 4.08, "band_gap_eV": 0.0, "states_at_fermi_level_per_eV_per_atom": 0.23, "unenhanced_sommerfeld_coefficient_mJ_per_K2_per_mol_of_atoms": 0.54, "density_g_per_cm3": 3.71, "volume_Å3_per_atom": 14.69, "magnetic_order": "none", "dimensions_of_bonding": 3, "is_polar": false, "nearest_neighbours_Å": {"Co–Al": 2.36}, "neighbours": {"Co": "9 Al at 2.36 to 2.50 Å", "Al1": "2 Co at 2.36 Å (180° apart) and 8 Al at 2.67 to 2.76 Å", "Al2": "2 Co at 2.43 and 2.44 Å and 8 Al at 2.67 to 3.00 Å", "Al3": "2 Co at 2.45 and 2.48 Å and 10 Al at 2.72 to 3.05 Å", "Al4": "2 Co at 2.46 and 2.50 Å and 10 Al at 2.68 to 2.91 Å [distorted cuboctahedron]", "Al5": "2 Co at 2.41 and 2.46 Å and 8 Al at 2.69 to 3.05 Å"}, "lowest_mixture_of_other_formulas": [{"formula": "CoAl3", "space_group": "P6_3/mmc", "share_of_atoms": 0.727, "formation_energy_eV_per_atom": -0.366, "structure_is_by_analogy": true}, {"formula": "Al", "share_of_atoms": 0.273}], "energy_above_that_mixture_meV_per_atom": -17}, "measured": ["Measured: cohesive energy 3.88 eV per atom (monoclinic, derived from measured formation enthalpy and elemental cohesive energies).", "Measured: density 3.572 g/cm³ (X-ray).", "Measured: formation enthalpy -79.2 kcal/mol (298 K).", "Measured: formation enthalpy -330 kJ/mol."], "structure": {"cell": {"a": 6.144, "b": 6.234, "c": 8.472, "beta": 95.1}, "sites": [["Co", "4e", 0.2636, 0.1178, 0.8335], ["Al", "2a", 0, 0, 0], ["Al", "4e", 0.0874, 0.7101, 0.2297], ["Al", "4e", 0.2159, 0.1142, 0.5435], ["Al", "4e", 0.3905, 0.6916, 0.4972], ["Al", "4e", 0.4068, 0.0362, 0.2671]], "relaxed_in": "r²SCAN", "before_relaxation": {"source": "a calculated one from the Materials Project", "space_group": "P2_1/c", "cell": {"a": 6.141, "b": 6.229, "c": 8.456, "beta": 95.18}, "sites": [["Co", "4e", 0.2639, 0.1174, 0.8332], ["Al", "2a", 0, 0, 0], ["Al", "4e", 0.0876, 0.7113, 0.2305], ["Al", "4e", 0.215, 0.1136, 0.543], ["Al", "4e", 0.3907, 0.6918, 0.4971], ["Al", "4e", 0.4067, 0.0371, 0.2667]]}}, "notes_on_the_results": {"notes": ["The relaxed crystal is itself among the listed phases, one from the Materials Project, and the Materials Project or the COD lists a sample in its space group.", "No lower state came from starting with parallel or opposed spins."]}, "run_times": {"relaxation_and_ground_state": ["r²SCAN single point (22 atoms, 36 k-points, spin-polarised): 34 s on 4 vCPUs (AMD EPYC).", "r²SCAN single point, 11 runs: from 6 s (22 atoms, 120 k-points, light settings) to 46 s (22 atoms, 120 k-points, spin-polarised, light settings) on 16 vCPUs, summing to 4.7 min.", "r²SCAN relaxation (22 atoms, 120 k-points, 7 steps): 33 s on 16 vCPUs (AMD EPYC).", "r²SCAN single point with band energies (22 atoms, 150 k-points, bands at 220 k-points): 17 s on 16 vCPUs (AMD EPYC).", "Together these used 91 vCPU-minutes."]}}